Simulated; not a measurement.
{"property": "capture of carriers at a defect's level", "host": "monoclinic HfO₂", "formula": "HfO2", "space_group": "P2_1/c", "defect": "an interstitial B", "symbol": "B_i", "level": "(+1/0)", "series": ["Capture at the levels of B_i in monoclinic HfO₂", "Capture at the (+1/0) level of B_i in monoclinic HfO₂, alone and with a neighbouring defect", "Capture at the (+1/0) level of interstitials in monoclinic HfO₂", "Capture at the (+1/0) level of interstitial B, in several hosts"], "method": "Every value is calculated by DFT, and not measured, in our plane-wave PAW DFT code. Each is under its method's name: the screened hybrid HSE06; DD-r²SCAN, which is r²SCAN with a share of 1/ε∞ = 0.22 of unscreened exact exchange; the middle-range hybrid HISS; or plain r²SCAN, whose gap is too narrow. The cell has 144 sites, on r²SCAN's lattice, with one mean-value k-point and smooth cutoffs centred on 510 eV (HSE06 and HISS) and 540 eV (DD-r²SCAN and r²SCAN). Each charge's start came from a search of many sites, shapes and spins in r²SCAN and HSE06. HSE06 relaxed those starts. To find two states that a downhill path joins, one charge's structure is then given the other charge and relaxed. Each method relaxed both states at those spins, and followed each along the line through the minima, with closed shells kept unpolarised. Lower electronic states were searched for at both minima's structures, and not at the other points. The points take a looser SCF tolerance than the default, which moved a test's energy by under 0.2 meV. Where the carrier leaves its orbital on the defect, the difference of the two curves is extended as a straight line. Levels have Kumagai and Oba's correction (Phys. Rev. B 89, 195205), and count from that method's own band edges. The ions beyond the cell are added, as a second vibration that a point charge displaces, to the relaxation energies, Huang–Rhys factors, light, barriers and cross-sections. Cross-sections follow Alkauskas, Yan and Van de Walle (Phys. Rev. B 90, 075202), on each method's anharmonic curves. All take HSE06's electron–phonon coupling with the bands within 26 meV of the edge, uncorrected for the cell's charge, and a point charge's Sommerfeld factor at HSE06's harmonic mean mass. That analysis is by our own code. There is no spin–orbit coupling, dispersion term, vibrational entropy or narrowing of the gap by vibrations.", "lab_check": {"result": "This kind missed most of the marks that were set before it was compared with measurements. Only its levels passed. The figures are HSE06's, mostly for Si, Ge and GaN, and no gate oxide or silicon nitride was checked.", "levels": "Passed in HSE06 and DD-r²SCAN, and missed in the other two. 55 of 57 were found, and missed by 0.13 eV on average (10% of the gap), and by up to 0.67. DD-r²SCAN's missed by 0.13, HISS's by 0.18 and r²SCAN's by 0.28. Differences within a host missed by 0.14 eV, which is 90% of their mean size, though those over 0.2 eV had the right sign in 93% of pairs. The only three in oxides (Ga₂O₃ and ZnO) were all about 0.4 eV too shallow (34 to 71% of their depth). HSE06's gaps of GaN and AlN are 8% too narrow, and the other hybrids' 5 to 16% too wide. Oxides' gaps may be further off.", "relaxation_energies": "Missed. 20 were too large by 0.17 eV on average (53% of the measured mean), as an offset and not a factor, and the other hybrids' were larger still. In GaN about 0.07 eV of that comes from how the measured ones are defined. Changes within a host were good to 28%, and those over 0.1 eV had the right sign in 96% of pairs. Ten phonon energies were 37% too low, largely as they leave out the ions beyond the cell.", "light": "Missed. All 16 energies were too low, by 0.45 eV on average (17%; DD-r²SCAN's missed by 12% and HISS's by 11%) and by up to 1.3 in ZnO, though changes over 0.2 eV within a host all had the right sign. Ten widths in GaN were within 11% on average, but their order was unreliable.", "cross_sections": "Missed badly. 30 of 44 got a value. The 16 that release under three times their relaxation energy were off by a median factor of 10, and by up to 10⁵. The other 14 were off by a median factor of about 6,000, and by up to 10¹⁰ or more, nearly all too low, as were all 7 at attractive centres.", "barriers": "Missed. The cross-sections' own had a value for only 11, which missed by 0.02 eV on average, or as much as their size. Of the 16 classical barriers on the curves, 8 were under 0.1 eV, and the rest were 0.12 to 2.3 eV. So a high barrier or a small cross-section here doesn't show that the real capture is slow."}, "known_error": "A random sample, of 69 levels of 25 defects, was repeated in HSE06 in a cell about twice as large, at one k-point. In gaps over 2 eV the levels moved by 0.3% of the gap on average, the relaxation energies by 1.5% of their mean and the barriers by 5% of theirs. In narrower gaps those were 1.3%, 7% and 27%, the last mostly in a few cases. Cross-sections typically moved under twofold, but at worst by over 10⁵ (in Ge). By the later, fuller set of those repeats, about one in nine distances between the minima, and one in seven Huang–Rhys factors, moved by 10% or more. Searching 26 crossings in all coordinates changed their barriers by about 20% of their mean, and lowered 5 by over 0.1 eV. In a small cell, VASP's HSE06 repeated 172 sums of the two relaxation energies to 0.3% of their mean in the wider gaps, and to 0.5% in the narrower. In one more it ended in another electronic state, and was 55% higher. A barrier that rests on an extended curve is rough. Searching 47 defects again, with three times the random moves, found a state that was over 0.1 eV lower at 5 of their 154 stable charges (3%), all in oxides.", "definitions": "Q is the mass-weighted distance along the straight line from the higher charge's minimum (x = 0) to the lower's (x = 1). A charge's relaxation energy is its energy at the other's structure above its own minimum. Its phonon energy is from the cell's curvature along Q about that minimum, and its Huang–Rhys factor counts the phonons in its relaxation. A barrier on the curves is the least classical energy at which the two states meet, with the carrier at its band's edge. Tunnelling or a crossing off the line can make a real activation energy far lower, and a repulsive centre's field adds to it. Marcus's is (released − λ)²/4λ, for the mean relaxation energy λ, where the two are within twofold. A capture is inverted if it releases more than the final charge's relaxation energy. Light's energies are vertical ones, between the level and that band's edge. They're given where they lie in the gap and both charges keep the carrier on the defect, and don't show that it glows. A width is at half height, for a Gaussian. It takes one vibration along the line for all those in the cell, and so is narrower than they would give wherever soft and stiff ones both take part. A cross-section is for direct capture by many phonons alone, into one final structure, and is the coefficient over √(3kT/m), with the density-of-states mass. It leaves out capture through excited or hydrogen-like states, other vibrations, Auger capture and light, so a real one can be far larger. The carrier is taken to be in its band, though many oxides trap holes by themselves. A host's atom between the sites, with an empty site beside it, has sometimes just swung aside by about 1 Å, with its bonds whole. A small v is a vacancy.", "notes_with_values_in_HSE06_unless_they_name_another_method": ["In this host HSE06 traps a hole with no defect, about 0.11 eV from its band's edge. So a defect binds one only by as much as its level is deeper than that."], "band_gap_eV": {"HSE06": 5.72, "DD-r²SCAN": 6.58, "HISS": 6.58, "r²SCAN": 4.59}, "level_above_valence_band_eV": {"HSE06": 5.02, "DD-r²SCAN": 5.45, "HISS": 5.7, "r²SCAN": 4.15}, "distance_between_the_minima_u½Å": {"HSE06": 2.55, "DD-r²SCAN": 2.65, "HISS": 2.68, "r²SCAN": 2.48}, "longest_move_of_an_atom_Å": {"HSE06": 0.22, "DD-r²SCAN": 0.23, "HISS": 0.24, "r²SCAN": 0.21}, "part_of_each_relaxation_energy_from_ions_beyond_the_cell_eV": 0.28, "states": [{"charge": 1, "net_spin_μB": 0, "structure_in_HSE06": "One B lies between the sites, with 2 O at 1.40 to 1.42 Å and 3 Hf at 2.45 to 2.67 Å.", "relaxation_energy_eV": {"HSE06": 1.41, "DD-r²SCAN": 1.55, "HISS": 1.59, "r²SCAN": 1.34}, "phonon_energy_meV": {"HSE06": 37, "DD-r²SCAN": 38, "HISS": 38, "r²SCAN": 37}, "Huang_Rhys_factor": {"HSE06": 34.0, "DD-r²SCAN": 37.0, "HISS": 38.0, "r²SCAN": 32.0}}, {"charge": 0, "net_spin_μB": 1, "structure_in_HSE06": "One B lies between the sites, with 2 O at 1.48 to 1.50 Å and 3 Hf at 2.36 to 2.74 Å.", "relaxation_is_a_rough_one_from_an_extended_curve_in": "HSE06, DD-r²SCAN, HISS and r²SCAN", "relaxation_energy_eV": {"HSE06": 0.95, "DD-r²SCAN": 1.11, "HISS": 1.15, "r²SCAN": 1.0}, "phonon_energy_meV": {"HSE06": 35, "DD-r²SCAN": 37, "HISS": 38, "r²SCAN": 34}, "Huang_Rhys_factor": {"HSE06": 22.0, "DD-r²SCAN": 26.0, "HISS": 26.0, "r²SCAN": 25.0}}], "electron_capture": {"reaction": "B_i(+1) + e⁻ → B_i(0)", "centre": "attractive", "energy_released_eV": {"HSE06": 0.7, "DD-r²SCAN": 1.13, "HISS": 0.88, "r²SCAN": 0.44}, "barrier_rests_on_an_extended_curve_in": "HSE06, DD-r²SCAN, HISS and r²SCAN", "barrier_on_the_curves_eV": {"HSE06": 0.02, "DD-r²SCAN": 0.0, "HISS": 0.02, "r²SCAN": 0.09}, "Marcus's_barrier_eV": {"HSE06": 0.05, "DD-r²SCAN": 0.01, "HISS": 0.04, "r²SCAN": 0.11}, "absorbed_light_that_frees_the_carrier_eV": {"HSE06": 2.11, "DD-r²SCAN": 2.67, "HISS": 2.47, "r²SCAN": 1.78}, "doubts_on_the_cross_section": "A value over 2.7e-14 cm² passes what s-wave scattering allows at 300 K, so it only shows that the capture is very fast.", "direct_multiphonon_cross_section_at_300_K_cm²": {"HSE06": 6.2e-13, "DD-r²SCAN": 1.3e-12, "HISS": 6.2e-13, "r²SCAN": 4.4e-14}, "its_range_among_the_hybrids_in_decades": 0.3, "in_HSE06": {"coupling_eV_per_u½Å": 0.079, "coupling_taken_at": "B_i(0)", "Sommerfeld_factor_at_300_K": 10.0, "coefficient_at_300_K_cm³_per_s": 5.8e-06, "cross_section_cm²": {"150 K": 1.3e-12, "450 K": 4e-13}, "its_activation_energy_near_300_K_eV": -0.03}}, "hole_capture": {"reaction": "B_i(0) + h⁺ → B_i(+1)", "centre": "neutral", "energy_released_eV": {"HSE06": 5.02, "DD-r²SCAN": 5.45, "HISS": 5.7, "r²SCAN": 4.15}, "barrier_rests_on_an_extended_curve_in": "HSE06, DD-r²SCAN and HISS", "barrier_on_the_curves_eV": {"HSE06": "over 2.5", "DD-r²SCAN": "over 2.5", "HISS": "over 2.5"}, "Marcus's_barrier_eV": {"HSE06": "over 2.5", "DD-r²SCAN": "over 2.5", "HISS": "over 2.5", "r²SCAN": 1.89}, "emitted_light_eV": {"HSE06": 3.61, "DD-r²SCAN": 3.91, "HISS": 4.1, "r²SCAN": 2.81}, "its_width_at_0_K_eV": {"HSE06": 0.63, "DD-r²SCAN": 0.65, "HISS": 0.66, "r²SCAN": 0.62}, "doubts_on_the_cross_section": "In HSE06 the capture releases over three times its relaxation energy, where one vibration gives far too little, and other routes usually take over.", "direct_multiphonon_cross_section_at_300_K_cm²": {"HSE06": "under 1e-24", "DD-r²SCAN": "under 1e-24", "HISS": "under 1e-24", "r²SCAN": "under 1e-24"}, "in_HSE06": {"coupling_eV_per_u½Å": 0.0056, "coupling_taken_at": "B_i(0)", "Sommerfeld_factor_at_300_K": 1.0}}, "agreement_between_methods": {"the_level_lies": {"in the gap's upper half": "HSE06, DD-r²SCAN, HISS and r²SCAN"}, "the_lower_barrier_on_the_curves_is": {"the electron's": "HSE06, DD-r²SCAN, HISS and r²SCAN"}, "the_electron's_capture_is": {"not inverted": "HSE06, HISS and r²SCAN", "inverted": "DD-r²SCAN"}, "the_hole's_capture_is": {"inverted": "HSE06, DD-r²SCAN, HISS and r²SCAN"}, "range_of_λ_among_the_hybrids_as_percent_of_its_mean": 15}, "atoms_in_HSE06": {"orbital_that_takes_the_carrier": "By Löwdin's projections at x = 0.5 and one k-point, which can make like atoms differ, it has 30% on B1 (mostly p) and 25% on Hf2 (mostly d), and 2% on the half of the atoms that is furthest from the defect.", "bonds_and_near_distances_that_change_most_Å_from_+1_to_0": ["Hf2–B1 2.566 → 2.359", "Hf4–O2 2.254 → 2.117", "Hf5–O1 2.302 → 2.217", "Hf2–O7 2.037 → 2.114", "O2–B1 1.421 → 1.496", "O1–B1 1.403 → 1.478"], "columns": "atom | place at x = 0, in Å from the defect's middle | move to x = 1, in Å | moments at x = 0 and 1, in μB | Bader charges likewise", "nearest_atoms": ["B1 | 0.00 0.00 0.00 | -0.18 0.01 -0.13 | 0.00 0.29 | 1.12 0.74", "O1 | -0.48 -0.89 0.97 | 0.05 0.02 0.06 | 0.00 0.06 | -1.55 -1.55", "O2 | -0.73 1.22 0.04 | 0.02 0.16 0.08 | 0.00 0.08 | -1.54 -1.54", "Hf1 | 1.19 -0.31 -2.12 | -0.06 0.00 0.01 | 0.00 0.01 | 2.65 2.62", "O3 | 2.00 1.25 -0.84 | -0.01 -0.02 0.01 | 0.00 0.01 | -1.39 -1.40", "O4 | 1.40 1.21 1.77 | 0.04 0.02 0.04 | 0.00 0.01 | -1.41 -1.41", "Hf2 | -2.40 0.09 0.91 | 0.08 -0.04 -0.05 | 0.00 0.27 | 2.74 2.58", "O5 | 0.13 -2.05 -1.66 | 0.05 -0.07 -0.03 | 0.00 0.01 | -1.35 -1.35", "Hf3 | 0.84 -2.52 0.28 | -0.01 0.02 0.01 | 0.00 0.03 | 2.76 2.75", "O6 | -0.52 0.78 -2.53 | 0.04 0.10 -0.08 | 0.00 0.02 | -1.35 -1.35", "Hf4 | 0.89 2.75 0.37 | -0.01 -0.01 0.02 | 0.00 0.03 | 2.76 2.76", "Hf5 | 0.34 -0.29 3.04 | 0.00 0.00 -0.01 | 0.00 0.02 | 2.77 2.77", "Hf6 | 3.01 0.10 0.78 | -0.01 0.00 0.01 | 0.00 0.02 | 2.77 2.76", "O7 | -3.78 1.26 1.84 | 0.02 -0.01 -0.02 | 0.00 0.01 | -1.39 -1.41"]}, "curves_in_HSE06": {"columns": "x | Q in u½Å | the cell's energy in eV above its own minimum, of B_i(+1) | of B_i(0). Brackets mark a point that the curve leaves out, as one charge's electrons are changing their state there or before it, and a dash one that wasn't obtained.", "points": ["-1.58 | -4.01 | 2.609 | –", "-1.16 | -2.95 | 1.403 | –", "-0.75 | -1.92 | 0.596 | –", "-0.36 | -0.91 | 0.135 | (0.779)", "0.00 | 0.00 | 0.000 | (0.571)", "0.25 | 0.64 | 0.068 | 0.397", "0.50 | 1.27 | 0.277 | 0.204", "0.75 | 1.91 | 0.629 | 0.056", "1.00 | 2.55 | 1.126 | 0.000", "1.40 | 3.57 | 2.221 | 0.172", "1.74 | 4.44 | 3.418 | 0.613", "2.11 | 5.37 | 4.948 | 1.401", "2.50 | 6.37 | (6.829) | 2.594"]}, "host_crystal": {"primitive_cell_Å": ["5.1136 0.0000 -0.0068", "0.0000 5.1816 0.0000", "-0.8647 0.0000 5.2237"], "supercell_matrix": [[-1, 2, -1], [1, 2, 1], [2, -1, -1]], "nearest_image_Å": 12.4, "means_over_directions_in_r²SCAN": {"optical_permittivity": 4.55, "static_permittivity": 17.6, "mean_longitudinal_optical_phonon_meV": 83}, "masses_of_one_band_and_valley_in_HSE06": {"electron": {"density_of_states": 1.6, "harmonic_mean": 1.3}, "hole": {"density_of_states": 3.1, "harmonic_mean": 2.7}}}, "notes_on_the_results": {"notes_with_values_in_HSE06_unless_they_name_another_method": ["B_i(0) is never the lowest charge (a negative U), by at least 0.13 eV: +1 and -1 are equal at 4.88 eV from the valence band's edge."]}, "run_times": ["HSE06 relaxation and search for lower electronic states in our DFT code, 2 runs (145 atoms): 30 to 34 s each on one H200.", "HSE06 relaxation and search for lower electronic states in our DFT code (145 atoms): 38 s on one H100.", "HSE06 in our DFT code: both charges' relaxations, the points of both curves, and the searches for lower electronic states (145 atoms): 274 s on one H200.", "HSE06 relaxation of the perfect supercell, and band edges in the primitive cell, in our DFT code (144 atoms): 19 s on one H200.", "HSE06 electron–phonon couplings with the band edges in our DFT code (145 atoms): 152 s on one H200.", "DD-r²SCAN in our DFT code: both charges' relaxations, the points of both curves, and the searches for lower electronic states (145 atoms): 292 s on one H200.", "DD-r²SCAN relaxation of the perfect supercell, and band edges in the primitive cell, in our DFT code (144 atoms): 17 s on one H200.", "HISS in our DFT code: both charges' relaxations, the points of both curves, and the searches for lower electronic states (145 atoms): 311 s on one H100.", "HISS relaxation of the perfect supercell, and band edges in the primitive cell, in our DFT code (144 atoms): 49 s on one H200.", "r²SCAN in our DFT code: both charges' relaxations, the points of both curves, and the searches for lower electronic states (145 atoms): 1,179 s on 32 vCPUs (AMD EPYC).", "r²SCAN relaxation of the perfect supercell, and band edges in the primitive cell, in our DFT code (144 atoms): 20 s on 32 vCPUs (AMD EPYC)."]}